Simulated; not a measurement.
{"material": "amorphous HfAl₂O₅", "defect": "Ru in place of Al", "method": "These results are calculated by density functional theory, in the hybrid HSE06 unless a key names another functional. The film is modelled by 6 periodic cells, with no surface, which were chosen from 8 for a low energy and a wide gap. First the learned potential PET-MAD-S 1.6 quenched them from the melt at about 70 K/ps, with springs to keep hot anions from pairing. r²SCAN then aged each by keeping whichever of over 100 local disturbances lowered it, and r²SCAN+rVV10 relaxed it to zero stress. Plain r²SCAN then relaxed its atoms once more. Each site is a random Al atom of a cell. The film only relaxes about the defect, and isn't melted or annealed with it, so an impurity that was there during growth may be bonded otherwise. Our plane-wave PAW DFT code relaxed each charge at fixed volume and spin, first in r²SCAN (500 eV) from distorted starts and from the neighbouring charges' structures, and then in HSE06 (450 eV) from the best of those, at the k-point (¼, ¼, ¼), with Γ too for the band edges. Spin–orbit coupling and zero-point motion are left out. Charged cells have Kumagai and Oba's correction, and vertical levels that of Gake et al., both in our own code, with the film's dielectric constants from perturbation theory in r²SCAN, at Γ in one to three of its cells.", "known_error": "In our tests, mostly on vacancies, H and main-group guests in oxides and nitrides, a site's thermodynamic level in HSE06 moved by 0.05 eV in VASP at the same structures (root mean square), by 0.2 in a cell four times as large, and by 0.2 with 60% more starts, which moved a mean of six sites by 0.1. Most hardly moved, and a few by 1 eV or more. Those starts moved HSE06's vertical levels by 0.4 eV, and formation energies in both HSE06 and r²SCAN by 0.2, apart from two sites in Si₃N₄. Where we compared them, HSE06's gaps of such cells lay from about 1.5 eV under measured ones (SiO₂ and AlN) to about 1 over (Nb₂O₅), so whether a level near an edge is in a real film's gap isn't settled.", "check_against_measurements": "In HSE06, eleven vertical levels in amorphous oxides were 0.9 eV from measured absorption, photoemission and detrapping energies (root mean square), which misses our bar of 0.6, though an absorption also has the attraction that these leave out. The error in a change was 1.2 eV, against 2.1 for predicting none. HSE06's thermodynamic levels in two silicate glasses failed against redox potentials in melts: under 80% of pairs were in order, and changes were worse than predicting none. A melt compensates each charge and these cells don't, and the errors follow the defect's charge, by about 1 eV for each unit.", "definitions": "A level is the Fermi level at which two relaxed charges are equal in energy, whatever barrier lies between them. A vertical level keeps the atoms of its first charge, and has no attraction between electron and hole. Each method's edges are its own highest filled and lowest empty levels of the same cell with nothing added. They can be tail states, and they and the film's own traps can lie on the miscoordinated atoms that a fast quench leaves. U is the level at which a charge gains an electron less that at which it loses one. It is given only at sites where every carrier is on or beside the defect, and the spin on the Ru changes in both steps with no bond between anions made or broken, so its mean needn't be the difference of the mean levels. A carrier counts as spread if under about half of it lies in a sphere of 15 atoms' volume. So small a cell can't hold a shallow, hydrogen-like state. A state with no unpaired electron is spin-restricted. Each method has its own state of each charge, which is the lowest that it found, except that one with a spread carrier has to be 0.7 eV lower to count, and one with a carrier trapped elsewhere 0.5 eV. Charges that weren't tried can be lower, as the film itself can trap further carriers. A bond is any contact within 0.45 Å of the covalent radii's sum that no third atom bridges at over 80°. Formation energies have the Fermi level at the method's own valence edge, and exchange atoms with hcp Ru and fcc Al. They leave out what the glass itself gained, where undoing the defect shows a gain. If the Ru held all the change, its formal valence would be the charge plus 3. An atom's spin or share is that in its Voronoi cell.", "charges_tried": ["+3", "+2", "+1", "0", "−1"], "site": "5 of 6", "place_angstrom": [2.99, 8.5, 6.92], "bonds_of_the_Al_that_was_there_in_r2scan": "O at 1.72, O at 1.75, O at 1.76, O at 1.78 Å", "the_host_cells_atoms_by_number_of_bonds_in_r2scan": {"Al": {"4": 15, "5": 12, "6": 1}, "Hf": {"5": 1, "6": 10, "7": 3}, "O": {"2": 6, "3": 56, "4": 8}}, "structure_before_relaxing_made_from_the_r2scan_host": {"lattice_angstrom": [[10.618, 0.159, -0.004], [0.159, 11.308, 0.23], [-0.005, 0.229, 10.898]], "positions_angstrom": {"Al1": [0.99, 9.96, 5.15], "Al2": [2.52, 11.26, 3.13], "Al3": [4.6, 9.72, 4.42], "Al4": [9.24, 10.96, 9.61], "Al5": [4.25, 2.27, 3.97], "Al6": [3.45, 5.4, 7.94], "Al7": [0.37, 10.29, 1.71], "Al8": [7.95, 9.86, 1.03], "Al9": [1.33, 5.86, 6.26], "Al10": [2.02, 4.98, 10.68], "Al11": [8.77, 0.58, 6.3], "Al12": [4.76, 6.37, 10.6], "Al13": [8.96, 1.45, 0.62], "Al14": [5.3, 5.09, 2.77], "Al15": [1.32, 0.73, 10.4], "Al16": [6.18, 1.04, 2.01], "Al17": [0.28, 8.64, 10.12], "Al18": [4.34, 3.21, 1.13], "Al19": [1.11, 1.17, 5.49], "Al20": [1.08, 3.37, 8.15], "Al21": [9.32, 8.65, 3.55], "Al22": [3.36, 9.65, 9.55], "Al23": [10.14, 5.83, 8.77], "Al24": [3.46, 7.29, 4.1], "Al25": [6.49, 0.38, 4.96], "Al26": [2.28, 7.64, 0.85], "Al27": [2.62, 1.19, 8.22], "Hf28": [7.99, 7.47, 10.2], "Hf29": [9.93, 8.75, 7.07], "Hf30": [6.82, 5.94, 7.63], "Hf31": [9.13, 1.92, 3.62], "Hf32": [6.51, 9.34, 7.4], "Hf33": [1.32, 2.82, 2.35], "Hf34": [6.52, 7.05, 4.59], "Hf35": [5.72, 0.67, 9.84], "Hf36": [5.57, 2.73, 7.17], "Hf37": [8.48, 2.88, 8.6], "Hf38": [5.12, 9.12, 1.51], "Hf39": [1.18, 5.87, 3.1], "Hf40": [9.1, 4.32, 5.71], "Hf41": [8.8, 5.41, 2.33], "O42": [9.84, 7.03, 2.91], "O43": [-0.4, 8.75, 5.03], "O44": [10.76, 5.18, 5.09], "O45": [4.16, 9.29, 8.01], "O46": [4.97, 4.94, 0.99], "O47": [6.89, 5.74, 3.03], "O48": [3.45, 5.52, 9.72], "O49": [10.42, 11.64, 10.9], "O50": [6.49, 10.65, 1.79], "O51": [8.18, 5.79, 0.59], "O52": [8.33, 10.14, 6.82], "O53": [2.52, 7.51, 2.63], "O54": [5.89, 7.5, 6.52], "O55": [1.64, 2.17, 9.41], "O56": [6.76, 1.24, 6.45], "O57": [10.59, 6.75, 7.27], "O58": [5.05, 4.78, 7.62], "O59": [10.23, 1.65, 1.87], "O60": [4.64, 5.96, 4.13], "O61": [2.31, 4.28, 3.22], "O62": [3.49, 8.68, 5.24], "O63": [6.07, 6.77, 9.51], "O64": [2.81, 6.82, 7.22], "O65": [4.97, 3.37, 2.82], "O66": [10.62, 11.42, 5.97], "O67": [7.7, 8.43, 4.06], "O68": [5.77, 10.23, 5.6], "O69": [8.99, 0.97, 8.14], "O70": [7.84, 5.96, 5.76], "O71": [7.95, 7.96, 8.06], "O72": [8.13, 0.37, 4.42], "O73": [9.1, 2.97, 10.39], "O74": [4.14, 7.57, 0.55], "O75": [10.39, 9.83, 8.73], "O76": [0.83, 8.78, 0.91], "O77": [2.26, -0.05, 4.84], "O78": [2.14, 8.4, 9.92], "O79": [8.38, 5.52, 8.87], "O80": [8.55, 3.84, 3.77], "O81": [9.14, 2.3, 5.74], "O82": [1.06, 10.2, 3.36], "O83": [5.16, 8.28, 3.45], "O84": [6.88, 8.38, 0.8], "O85": [0.81, 4.68, 9.48], "O86": [9.29, 9.92, 2.24], "O87": [1.63, 1.9, 6.98], "O88": [1.64, 6.0, 0.91], "O89": [4.33, 1.43, 8.38], "O90": [7.76, 1.75, 1.97], "O91": [5.18, 1.71, 0.68], "O92": [10.57, 4.48, 2.12], "O93": [4.48, 10.43, 10.74], "O94": [1.75, 0.12, 1.15], "O95": [4.0, 10.35, 2.89], "O96": [7.82, 0.41, 10.65], "O97": [10.08, 7.26, 9.83], "O98": [0.55, 2.11, 4.11], "O99": [2.31, 11.07, 9.36], "O100": [10.04, 3.94, 7.63], "O101": [2.12, 4.47, 7.22], "O102": [8.93, 9.39, 10.57], "O103": [7.35, 3.9, 7.08], "O104": [2.63, 3.32, 0.68], "O105": [5.53, 1.03, 3.66], "O106": [4.38, 2.61, 5.63], "O107": [2.01, 6.57, 4.81], "O108": [2.95, 1.66, 2.95], "O109": [6.58, 10.49, 9.0], "O110": [6.56, 2.34, 9.05], "O111": [1.36, 9.09, 6.71], "Ru112": [2.99, 8.5, 6.92]}}, "gap_in_hse06_ev": 5.74, "gap_in_r2scan_ev": 4.64, "levels": [{"charges": "+3/+2", "above_valence_edge_in_hse06_ev": 0.74, "below_conduction_edge_in_hse06_ev": 5.0, "above_valence_edge_in_r2scan_ev": 0.16}, {"charges": "+2/+1", "above_valence_edge_in_hse06_ev": 1.84, "below_conduction_edge_in_hse06_ev": 3.9, "above_valence_edge_in_r2scan_ev": 1.28}, {"charges": "+1/0", "above_valence_edge_in_hse06_ev": 2.92, "below_conduction_edge_in_hse06_ev": 2.82, "above_valence_edge_in_r2scan_ev": 2.22}, {"charges": "0/−1", "above_valence_edge_in_hse06_ev": 3.79, "below_conduction_edge_in_hse06_ev": 1.95, "above_valence_edge_in_r2scan_ev": 2.96}], "vertical_levels": [{"from_charge": "+3", "to_charge": "+2", "above_valence_edge_in_hse06_ev": 2.49, "below_conduction_edge_in_hse06_ev": 3.26}, {"from_charge": "+2", "to_charge": "+3", "above_valence_edge_in_hse06_ev": -0.69, "below_conduction_edge_in_hse06_ev": 6.43, "notes_on_hse06": ["Here it lies within the valence band."]}, {"from_charge": "+2", "to_charge": "+1", "above_valence_edge_in_hse06_ev": 2.97, "below_conduction_edge_in_hse06_ev": 2.77}, {"from_charge": "+1", "to_charge": "+2", "above_valence_edge_in_hse06_ev": 0.78, "below_conduction_edge_in_hse06_ev": 4.96}, {"from_charge": "+1", "to_charge": "0", "above_valence_edge_in_hse06_ev": 4.85, "below_conduction_edge_in_hse06_ev": 0.89}, {"from_charge": "0", "to_charge": "+1", "above_valence_edge_in_hse06_ev": 1.62, "below_conduction_edge_in_hse06_ev": 4.12}, {"from_charge": "0", "to_charge": "−1", "above_valence_edge_in_hse06_ev": 5.48, "below_conduction_edge_in_hse06_ev": 0.26}, {"from_charge": "−1", "to_charge": "0", "above_valence_edge_in_hse06_ev": 2.27, "below_conduction_edge_in_hse06_ev": 3.47}], "u_by_charge_in_hse06_ev": {"+2": 1.11, "+1": 1.07, "0": 0.87}, "states_in_hse06": [{"charge": "+3", "unpaired_electrons": 2, "carriers": "on or beside the defect", "lowest_of_the_charges_tried_at_fermi_levels": "below 0.74 eV", "formation_energy_in_r2scan_ev": 4.11, "correction_included_in_hse06_ev": 1.54, "bonds_of_the_added_Ru": "O at 1.73, O at 1.75, O at 1.77, O at 1.84, O at 2.02 Å", "atoms_with_most_spin": [{"atom": "Ru112", "spin": 1.24}, {"atom": "O45", "spin": 0.23, "from_the_added_atom_angstrom": 1.7, "bonds": "Ru at 1.73, Hf at 2.34 Å"}, {"atom": "O78", "spin": 0.23, "from_the_added_atom_angstrom": 1.8, "bonds": "Al at 1.76, Ru at 1.84 Å"}, {"atom": "O64", "spin": 0.1, "from_the_added_atom_angstrom": 1.7, "bonds": "Ru at 1.75, Al at 1.76 Å"}], "other_minima": [{"uncorrected_energy_over_this_in_hse06_ev": 0.31, "unpaired_electrons": 0}], "unpaired_electrons_tried_in_either_method": [0, 2], "starts": {"HSE06": 2, "r²SCAN": 19}, "largest_force_ev_per_angstrom": 0.017, "relaxed_positions_of_atoms_that_moved_over_0.15_angstrom": {"Al7": [0.17, 10.8, 1.83], "Al9": [1.06, 5.64, 6.23], "Al13": [8.66, 1.57, 0.63], "Al17": [0.09, 8.67, 10.15], "Al22": [2.99, 9.65, 10.13], "Al24": [3.39, 7.16, 4.32], "Al26": [2.34, 7.47, 1.16], "Hf39": [1.11, 5.71, 3.23], "Hf40": [8.94, 4.27, 5.72], "O43": [-0.27, 8.68, 5.02], "O44": [10.63, 5.08, 5.0], "O45": [4.29, 9.69, 7.66], "O49": [10.57, 11.45, 10.86], "O53": [2.42, 7.4, 2.86], "O59": [9.93, 1.3, 1.85], "O64": [3.43, 6.86, 7.1], "O74": [4.01, 7.65, 0.52], "O76": [1.54, 8.8, 0.29], "O78": [2.57, 8.36, 9.0], "O90": [7.57, 1.97, 1.96], "O92": [10.51, 4.31, 2.18], "O94": [1.67, 0.55, 1.23], "O98": [0.48, 1.93, 3.98], "O107": [1.97, 6.39, 5.0], "Ru112": [3.04, 8.56, 7.24]}}, {"charge": "+2", "unpaired_electrons": 1, "carriers": "on or beside the defect", "lowest_of_the_charges_tried_at_fermi_levels": "above 0.74 eV and below 1.84 eV", "formation_energy_in_r2scan_ev": 4.27, "correction_included_in_hse06_ev": 0.94, "bonds_of_the_added_Ru": "O at 1.73, O at 1.76, O at 1.87, O at 2.00, O at 2.03 Å", "atoms_with_most_spin": [{"atom": "Ru112", "spin": 0.7}, {"atom": "O64", "spin": 0.14, "from_the_added_atom_angstrom": 1.7, "bonds": "Ru at 1.73, Al at 1.74 Å"}], "other_minima": [{"uncorrected_energy_over_this_in_hse06_ev": 0.64, "unpaired_electrons": 3}], "unpaired_electrons_tried_in_either_method": [1, 3], "starts": {"HSE06": 3, "r²SCAN": 17}, "largest_force_ev_per_angstrom": 0.039, "relaxed_positions_of_atoms_that_moved_over_0.15_angstrom": {"Al6": [3.48, 5.28, 8.03], "Al9": [1.08, 5.63, 6.22], "Al17": [0.47, 8.57, 9.89], "Al22": [3.42, 9.72, 9.7], "Al24": [3.43, 7.19, 4.33], "Al26": [2.3, 7.57, 1.16], "Hf29": [9.74, 8.71, 7.05], "Hf39": [1.14, 5.76, 3.23], "Hf40": [8.95, 4.27, 5.68], "O44": [10.64, 5.1, 5.0], "O45": [4.23, 9.49, 8.08], "O53": [2.47, 7.43, 2.86], "O62": [3.43, 8.64, 5.39], "O64": [3.39, 6.84, 7.26], "O74": [3.96, 7.73, 0.47], "O76": [1.15, 8.82, 0.61], "O78": [2.21, 8.45, 9.22], "O86": [9.38, 9.81, 2.15], "O107": [2.0, 6.43, 5.03], "Ru112": [2.87, 8.49, 7.3]}}, {"charge": "+1", "unpaired_electrons": 0, "carriers": "on or beside the defect", "lowest_of_the_charges_tried_at_fermi_levels": "above 1.84 eV and below 2.92 eV", "formation_energy_in_r2scan_ev": 5.55, "correction_included_in_hse06_ev": 0.32, "bonds_of_the_added_Ru": "O at 1.78, O at 1.81, O at 1.89, O at 2.03, O at 2.13 Å", "other_minima": [{"uncorrected_energy_over_this_in_hse06_ev": 0.12, "unpaired_electrons": 2}, {"uncorrected_energy_over_this_in_hse06_ev": 0.85, "unpaired_electrons": 4}], "unpaired_electrons_tried_in_either_method": [0, 2, 4], "starts": {"HSE06": 3, "r²SCAN": 18}, "largest_force_ev_per_angstrom": 0.008, "relaxed_positions_of_atoms_that_moved_over_0.15_angstrom": {"Al9": [1.09, 5.65, 6.23], "Al17": [0.54, 8.57, 9.88], "Al22": [3.45, 9.73, 9.66], "Al24": [3.39, 7.19, 4.37], "Al26": [2.32, 7.57, 1.14], "Hf39": [1.13, 5.76, 3.2], "Hf40": [8.96, 4.27, 5.7], "O44": [10.64, 5.08, 5.01], "O45": [4.32, 9.52, 8.1], "O53": [2.49, 7.42, 2.85], "O64": [3.31, 6.81, 7.1], "O74": [4.01, 7.7, 0.52], "O76": [1.14, 8.82, 0.64], "O78": [2.26, 8.42, 9.31], "O86": [9.38, 9.81, 2.16], "O107": [1.93, 6.44, 4.98], "Ru112": [2.91, 8.54, 7.29]}}, {"charge": "0", "unpaired_electrons": 1, "carriers": "on or beside the defect", "lowest_of_the_charges_tried_at_fermi_levels": "above 2.92 eV and below 3.79 eV", "formation_energy_in_r2scan_ev": 7.76, "bonds_of_the_added_Ru": "O at 1.88, O at 1.90, O at 2.06, O at 2.09, O at 2.15 Å", "atoms_with_most_spin": [{"atom": "Ru112", "spin": 0.78}], "other_minima": [{"uncorrected_energy_over_this_in_hse06_ev": 0.06, "unpaired_electrons": 1}, {"uncorrected_energy_over_this_in_hse06_ev": 0.44, "unpaired_electrons": 3}, {"uncorrected_energy_over_this_in_hse06_ev": 0.9, "unpaired_electrons": 5}], "unpaired_electrons_tried_in_either_method": [1, 3, 5], "starts": {"HSE06": 6, "r²SCAN": 20}, "largest_force_ev_per_angstrom": 0.024, "relaxed_positions_of_atoms_that_moved_over_0.15_angstrom": {"Al1": [0.86, 9.88, 5.06], "Al2": [2.57, 11.26, 2.94], "Al3": [4.04, 10.15, 4.89], "Al4": [8.9, 10.85, 9.46], "Al17": [0.35, 8.67, 9.91], "Al21": [9.19, 8.6, 3.47], "Al22": [3.5, 9.61, 9.78], "Al26": [2.24, 7.6, 1.02], "Hf29": [9.75, 8.69, 6.99], "Hf38": [5.18, 9.18, 1.69], "O43": [-0.55, 8.76, 4.93], "O45": [4.52, 9.33, 8.34], "O46": [4.86, 5.12, 1.05], "O50": [6.56, 10.66, 1.93], "O60": [4.6, 5.88, 4.32], "O62": [3.51, 8.61, 5.39], "O67": [7.55, 8.48, 3.92], "O68": [5.58, 10.39, 5.73], "O74": [3.94, 7.83, 0.36], "O75": [10.21, 9.81, 8.61], "O76": [0.99, 8.81, 0.68], "O77": [2.38, -0.15, 4.95], "O78": [2.1, 8.51, 9.38], "O83": [5.0, 7.98, 3.25], "O93": [4.61, 10.56, 10.86], "O94": [1.83, 0.04, 1.04], "O95": [4.02, 10.31, 3.11], "O109": [6.94, 10.61, 9.02], "O111": [1.15, 8.94, 6.56], "Ru112": [2.84, 8.63, 7.37]}}, {"charge": "−1", "unpaired_electrons": 2, "carriers": "on or beside the defect", "lowest_of_the_charges_tried_at_fermi_levels": "above 3.79 eV", "formation_energy_in_r2scan_ev": 10.72, "correction_included_in_hse06_ev": -0.08, "bonds_of_the_added_Ru": "O at 1.93, O at 1.94, O at 2.10, O at 2.27 Å", "atoms_with_most_spin": [{"atom": "Ru112", "spin": 1.64}], "other_minima": [{"uncorrected_energy_over_this_in_hse06_ev": 0.01, "unpaired_electrons": 4}, {"uncorrected_energy_over_this_in_hse06_ev": 0.14, "unpaired_electrons": 0}], "unpaired_electrons_tried_in_either_method": [0, 2, 4], "starts": {"HSE06": 3, "r²SCAN": 18}, "largest_force_ev_per_angstrom": 0.039, "relaxed_positions_of_atoms_that_moved_over_0.15_angstrom": {"Al1": [1.04, 9.69, 5.02], "Al2": [2.58, 11.42, 2.82], "Al3": [4.32, 10.14, 4.48], "Al4": [8.93, 10.85, 9.49], "Al5": [4.14, 2.02, 4.04], "Al11": [9.03, 0.52, 6.22], "Al14": [5.13, 5.02, 2.88], "Al15": [1.2, 0.66, 10.24], "Al18": [4.15, 3.03, 1.35], "Al19": [1.38, 1.18, 5.33], "Al24": [3.34, 7.55, 4.13], "Hf33": [1.26, 2.96, 2.23], "Hf34": [6.37, 7.08, 4.6], "O45": [4.62, 9.35, 8.3], "O46": [4.8, 4.85, 1.11], "O47": [6.76, 5.68, 3.11], "O60": [4.5, 6.12, 4.11], "O62": [2.88, 9.2, 4.94], "O64": [2.68, 6.77, 7.3], "O65": [4.93, 3.29, 2.99], "O66": [10.95, 11.38, 5.82], "O67": [7.58, 8.39, 3.92], "O75": [10.25, 9.77, 8.7], "O77": [2.94, 0.51, 4.57], "O81": [9.3, 2.27, 5.7], "O82": [1.14, 10.44, 3.34], "O83": [4.95, 8.48, 3.7], "O94": [1.73, 0.03, 0.94], "O95": [4.01, 10.46, 2.73], "O98": [0.71, 2.09, 4.0], "O108": [3.07, 1.82, 2.5], "O109": [6.98, 10.61, 9.01], "O111": [1.14, 8.89, 6.67], "Ru112": [3.0, 8.68, 7.15]}}]}